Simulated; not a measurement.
{"material": "P6₃/mmc Tm(0001) on Fd-3m ScNi₂(111)", "family": "joints between two conductors", "design": {"substrate": "ScNi2", "film": "Tm", "fit": 1}, "method": "One abrupt interface between two stoichiometric slabs in vacuum, at 0 K, with the film strained to the substrate. Indices are on the axes of each space group's standard setting. Each crystal was relaxed beforehand in r²SCAN+rVV10 in VASP. The learned potential PET-MAD ranked its faces and endings, and with D3 chose the arrangement, and but for magnetic metals and some other magnets set the film's thinning and inner displacements and each slab's far face, which DFT holds as they are. r²SCAN+rVV10 in our DFT code (PAW, 480 eV, dipole correction) relaxed up to 6 Å on each side of the interface, and the same atoms of each slab alone, for up to three pairs of endings. The values are those of the pair with the highest work of separation less the cost of its two cuts, which is the potential's less what the bare slabs gain in DFT.", "check_against_measurements": {"summary": "The works were compared with published values for 30 pairs. The 6 pairs of solid elements, whose values rest on estimated surface energies, were 0.27 J/m² off (root mean square), but the 24 of a metal on a carbide, nitride or boride, mostly measured as liquid drops and then raised by 28% (the median by which the solid metals' calculated surface energies exceed their liquids' measured surface tensions), were 1.3 J/m² too high on average, and their differences hardly beat predicting none (1.15 against 1.26 J/m²). The work functions of 41 faces, nearly all of elements, were 0.31 eV off, and 0.11 eV too low on average. Works between other compounds, and the distance, are unchecked. About a fifth of the library was added after this comparison: most of its magnets, ordered alloys and semimetals, every crystal of over 24 atoms, and those with Pr, Nd or a noble gas.", "properties": {"work of separation": {"bar": "missed, with an error in a change of 1.18 J/m², against a bar of 0.45 and 1.44 for predicting no change", "least_change_taken_as_resolved": "1.45 J/m²"}, "contact potential": {"bar": "missed, with an error in a change of 0.41 eV, against a bar of 0.30 and 0.82 for predicting no change", "least_change_taken_as_resolved": "0.45 eV"}}}, "known_limit": "Where our DFT code holds a lanthanide's 4f shell in the core, it uses pslibrary's PAW files with an added f projector. That projector was set by agreement with VASP, so a repeat in VASP isn't wholly independent.", "warnings": ["The 4f electrons of Tm are held in the core, as for a trivalent atom, by pslibrary's PAW files with an added f projector that was set by agreement with VASP.", "Nothing tests how far the two crystals would react in time, or whether this interface could be grown. Other faces, endings or oxygen contents can give very different values."], "substrate": {"formula": "ScNi2", "space_group": "Fd-3m", "lattice_lengths_A": [6.838, 6.838, 6.838], "face": "(111)", "cells_in_the_ending": 1, "outer_planes_before_relaxing": "Ni₃, Sc at 1.5 Å, Ni at 2.0 Å, Sc at 2.5 Å", "on_the_relaxed_bare_face": "each element's outermost atom lies at a depth of 0.0 Å for Ni and 1.1 Å for Sc", "bare_work_function_eV": 4.78}, "film": {"formula": "Tm", "space_group": "P6_3/mmc", "lattice_lengths_A": [3.548, 3.548, 5.491], "face": "(0001)", "cells_in_the_ending": 1, "outer_planes_before_relaxing": "Tm, Tm at 2.7 Å", "note": "The lattice lengths are the unstrained crystal's, and the bare levels the strained film's.", "bare_work_function_eV": 3.29}, "fit": "7 cells of Tm(0001) on 4 of ScNi₂(111), with [41-50] along [10-1], in 81.0 Å² and 107 atoms; the film is strained by +3.0% and +3.0% in the plane and −2.1% along its normal", "values": {"work_of_separation_J_per_m2": 3.9, "shortest_distance_across_A": 2.42, "contact_potential_eV": -1.49}, "standard_errors": {}, "definitions": {"work_of_separation_J_per_m2": "The energy to part the interface into two relaxed slabs, with the film still strained.", "shortest_distance_across_A": "The shortest distance between an atom of the substrate and one of the film.", "contact_potential_eV": "The film's work function less the substrate's, on the bare faces that join."}, "search": ["the learned potential PET-MAD, with D3's dispersion, relaxed 48 placings of 3 pairs of endings, and has a work of separation of 3.72 J/m² for this one", "ScNi₂ ends, before relaxing and in one cell of its face, in Ni₃, Sc at 1.5 Å, Ni at 2.0 Å, Sc at 2.5 Å", "Tm ends, before relaxing and in one cell of its face, in Tm, Tm at 2.7 Å", "the potential has no spin, and was given Y in place of Tm"], "other_endings": ["in the same DFT with ScNi₂ ending in Sc, Ni at 0.5 Å, Sc at 1.0 Å, Ni₃ at 2.5 Å, which ranks 1.06 J/m² behind: contact potential −0.49 eV and work of separation 2.81 J/m², with a bare work function of 3.78 eV for ScNi₂ and Tm–Ni nearest across (its joined cell's furthest atom, of Tm, moved 0.52 Å)"], "bonding": "shortest distance across 2.42 Å (Tm–Ni, the film's atom first); contacts within 1.17 times their covalent radii and 0.7 Å of both atoms' shortest: Tm–Ni 29.6 per nm² at 2.42–3.24 Å, Tm–Sc 3.7 per nm² at 3.25 Å", "structure": {"cell_A": [[9.67, 0.0, 0.0], [-4.835, 8.374, 0.0], [0.0, 0.0, 38.4]], "symbols": "Sc Ni Sc Ni Ni Ni Sc Ni Sc Ni Ni Ni Sc Ni Sc Ni Ni Ni Sc Ni Sc Ni Ni Ni Sc Ni Sc Ni Ni Ni Sc Ni Sc Ni Ni Ni Sc Ni Sc Ni Ni Ni Sc Ni Sc Ni Ni Ni Sc Ni Sc Ni Ni Ni Sc Ni Sc Ni Ni Ni Sc Ni Sc Ni Ni Ni Sc Ni Sc Ni Ni Ni Tm Tm Tm Tm Tm Tm Tm Tm Tm Tm Tm Tm Tm Tm Tm Tm Tm Tm Tm Tm Tm Tm Tm Tm Tm Tm Tm Tm Tm Tm Tm Tm Tm Tm Tm", "substrate_atoms": 72, "positions_from_the_learned_potential_A": [[4.84, 8.37, 7.33], [0.0, 2.79, 7.82], [2.42, 1.39, 8.4], [-1.21, 3.49, 9.77], [1.21, 3.49, 9.77], [0.0, 1.39, 9.77], [2.42, 1.4, 11.31], [9.67, 0.0, 11.75], [0.0, 2.79, 12.25], [3.62, 0.7, 13.71], [1.2, 0.71, 13.72], [2.42, 2.81, 13.7], [0.0, 2.78, 15.16], [2.41, 1.45, 15.64], [-0.0, 0.01, 16.46], [1.26, 2.0, 17.71], [-1.17, 2.22, 17.38], [0.09, 4.15, 17.75], [7.25, 4.18, 7.33], [-2.41, 6.98, 7.82], [0.0, 5.58, 8.4], [-3.63, 7.68, 9.77], [-1.21, 7.68, 9.77], [-2.42, 5.58, 9.77], [-0.0, 5.58, 11.31], [7.25, 4.19, 11.75], [-2.42, 6.98, 12.25], [1.22, 4.9, 13.75], [-1.2, 4.88, 13.75], [-0.01, 6.98, 13.75], [-2.44, 6.99, 15.16], [0.0, 5.59, 15.76], [-2.4, 4.27, 16.32], [-1.29, 6.23, 17.75], [5.93, 6.29, 17.71], [-2.34, 8.28, 17.38], [0.0, 8.37, 7.33], [4.84, 2.79, 7.82], [7.26, 1.39, 8.4], [3.62, 3.49, 9.77], [6.05, 3.49, 9.77], [4.84, 1.39, 9.77], [7.25, 1.4, 11.31], [4.83, 0.0, 11.75], [4.84, 2.79, 12.25], [8.46, 0.69, 13.71], [6.03, 0.69, 13.7], [7.26, 2.79, 13.71], [4.83, 2.8, 15.19], [7.21, 1.37, 15.64], [0.06, 8.33, 16.32], [6.11, 2.24, 17.58], [3.71, 1.97, 17.59], [4.68, 4.19, 17.6], [2.42, 4.18, 7.33], [2.42, 6.98, 7.82], [4.84, 5.58, 8.4], [1.2, 7.68, 9.77], [3.63, 7.68, 9.77], [2.42, 5.58, 9.77], [4.83, 5.58, 11.31], [2.42, 4.19, 11.75], [2.42, 6.98, 12.25], [6.06, 4.88, 13.7], [3.63, 4.89, 13.71], [4.84, 6.98, 13.71], [2.44, 6.99, 15.15], [4.89, 5.57, 15.65], [2.34, 4.18, 16.33], [3.51, 6.28, 17.37], [1.2, 6.39, 17.75], [7.31, 0.1, 17.71], [0.03, 5.58, 31.07], [2.09, 5.18, 28.35], [0.01, 5.58, 25.52], [2.11, 5.15, 22.75], [0.02, 5.57, 20.0], [6.24, 4.38, 31.07], [-1.36, 3.99, 28.35], [6.23, 4.39, 25.52], [-1.41, 3.99, 22.74], [6.43, 4.37, 19.54], [-0.66, 1.99, 31.07], [1.4, 1.59, 28.35], [-0.68, 2.0, 25.52], [1.38, 1.62, 22.68], [-0.72, 1.94, 19.83], [2.79, 3.19, 31.07], [4.85, 2.79, 28.35], [2.78, 3.19, 25.52], [4.85, 2.79, 22.58], [2.69, 3.34, 19.56], [5.55, 0.79, 31.07], [7.62, 0.4, 28.35], [5.54, 0.8, 25.52], [7.59, 0.37, 22.68], [5.43, 0.64, 19.55], [3.48, 6.77, 31.07], [5.54, 6.38, 28.35], [3.47, 6.78, 25.52], [5.57, 6.38, 22.68], [3.52, 6.75, 19.83], [-2.74, 7.97, 31.07], [-0.67, 7.58, 28.35], [-2.75, 7.98, 25.52], [-0.66, 7.61, 22.74], [-2.77, 8.03, 19.83]], "relaxed_positions_A": [[4.84, 8.37, 7.33], [0.0, 2.79, 7.82], [2.42, 1.39, 8.4], [-1.21, 3.49, 9.77], [1.21, 3.49, 9.77], [0.0, 1.39, 9.77], [2.42, 1.4, 11.31], [9.67, 0.0, 11.75], [0.0, 2.79, 12.25], [3.63, 0.7, 13.73], [1.2, 0.7, 13.73], [2.41, 2.8, 13.71], [-0.02, 2.77, 15.18], [2.41, 1.46, 15.66], [0.0, 0.0, 16.51], [1.24, 2.01, 17.72], [-1.2, 2.2, 17.41], [0.03, 4.15, 17.73], [7.25, 4.18, 7.33], [-2.41, 6.98, 7.82], [0.0, 5.58, 8.4], [-3.63, 7.68, 9.77], [-1.21, 7.68, 9.77], [-2.42, 5.58, 9.77], [-0.0, 5.58, 11.31], [7.25, 4.19, 11.75], [-2.42, 6.98, 12.25], [1.21, 4.88, 13.76], [-1.21, 4.89, 13.75], [0.0, 6.98, 13.75], [-2.43, 7.0, 15.17], [0.0, 5.59, 15.75], [-2.4, 4.27, 16.33], [-1.26, 6.28, 17.74], [5.96, 6.3, 17.71], [-2.34, 8.31, 17.4], [0.0, 8.37, 7.33], [4.84, 2.79, 7.82], [7.26, 1.39, 8.4], [3.62, 3.49, 9.77], [6.05, 3.49, 9.77], [4.84, 1.39, 9.77], [7.25, 1.4, 11.31], [4.83, 0.0, 11.75], [4.84, 2.79, 12.25], [8.46, 0.69, 13.73], [6.03, 0.69, 13.71], [7.25, 2.79, 13.73], [4.84, 2.79, 15.2], [7.21, 1.36, 15.66], [0.07, 8.32, 16.32], [6.09, 2.22, 17.6], [3.71, 1.99, 17.6], [4.71, 4.17, 17.6], [2.42, 4.18, 7.33], [2.42, 6.98, 7.82], [4.84, 5.58, 8.4], [1.2, 7.68, 9.77], [3.63, 7.68, 9.77], [2.42, 5.58, 9.77], [4.83, 5.58, 11.31], [2.42, 4.19, 11.75], [2.42, 6.98, 12.25], [6.06, 4.88, 13.72], [3.63, 4.88, 13.73], [4.84, 6.98, 13.73], [2.45, 6.97, 15.17], [4.89, 5.57, 15.66], [2.34, 4.15, 16.33], [3.53, 6.24, 17.41], [1.23, 6.33, 17.74], [7.31, 0.07, 17.7], [0.02, 5.57, 30.73], [2.09, 5.17, 28.01], [0.01, 5.57, 25.18], [2.1, 5.17, 22.54], [0.0, 5.57, 19.92], [6.24, 4.37, 30.73], [-1.37, 3.98, 28.01], [6.23, 4.38, 25.18], [-1.41, 3.97, 22.54], [6.46, 4.37, 19.48], [-0.67, 1.98, 30.73], [1.4, 1.58, 28.01], [-0.68, 1.99, 25.18], [1.37, 1.64, 22.48], [-0.71, 1.96, 19.77], [2.79, 3.18, 30.73], [4.85, 2.78, 28.01], [2.77, 3.18, 25.18], [4.83, 2.79, 22.36], [2.66, 3.4, 19.48], [5.55, 0.78, 30.73], [7.61, 0.39, 28.01], [5.54, 0.79, 25.18], [7.57, 0.37, 22.48], [5.4, 0.58, 19.47], [3.48, 6.76, 30.73], [5.54, 6.37, 28.01], [3.46, 6.77, 25.18], [5.56, 6.37, 22.48], [3.51, 6.77, 19.77], [-2.74, 7.96, 30.73], [-0.68, 7.57, 28.01], [-2.75, 7.97, 25.18], [-0.69, 7.61, 22.54], [-2.77, 8.01, 19.77]], "largest_force_eV_per_A": 0.025}, "run_times": ["structure search with the learned potential PET-MAD and D3 (107 atoms): 210 s on 16 vCPUs (Intel Xeon).", "r²SCAN+rVV10 relaxation of a slab in our DFT code, 5 runs (35 to 107 atoms): 45 to 680 s each on 16 vCPUs (AMD EPYC, Intel Xeon).", "r²SCAN+rVV10 single point of a slab in our DFT code, 5 runs (35 to 107 atoms): 36 to 831 s each on 16 vCPUs (AMD EPYC, Intel Xeon)."]}